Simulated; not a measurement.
{"formula": "LiBaEuO3", "space_group": "Cmcm", "property": "effective masses", "method": {"name": "r²SCAN without spin–orbit coupling or phonons, as the bare bands' conductivity masses, averaged over each edge's carriers at 300 K", "program": "The DFT code and BoltzTraP2 26.3.1"}, "notes": ["A carrier's mass is the harmonic mean over directions.", "The distance to the next band is the least at one k-point, among the states within 0.1 eV of the edge.", "A density-of-states mass is that of one band with both spins which would hold as many carriers.", "Spin–orbit coupling on its heavy atoms can change the masses markedly.", "The moments are held in their order, which a real crystal may have lost at 300 K. Another order, even of nearly the same energy, can halve or double a heavy mass.", "Coordinates of k are in the reciprocal axes of the conventional cell.", "The remaining notes are on the crystal's structure and ground state.", "r²SCAN puts Eu's filled 4f levels too high, which narrows the gap of a compound of divalent Eu or closes it, and its volume can be 5% too small. It also binds trivalent Eu too weakly, by about 0.6 eV for each Eu atom beyond its usual error, in our test against measurement.", "Beside the open 4f shell of trivalent Ce, Eu or Yb, the gap in r²SCAN usually opens at the 4f levels, and was 4 to 8 times too narrow in our tests on five oxides.", "r²SCAN can choose the wrong magnetic order, or give one to a crystal that really has none."], "caution": "Some of these results are doubtful; see the notes after them.", "values": {"electron_mass_mₑ": 6.6, "electron_masses_by_direction_mₑ": {"along a": 4.1, "along b": 7.9, "along c": 12}, "electron_density_of_states_mass_mₑ": 7.5, "effective_density_of_conduction_states_at_300_K_per_cm3": 5.1e+20, "conduction_bottom_at": "near k = (0.4, 0, 0.25)", "distance_to_the_next_conduction_band_of_its_spin_eV": 0.0, "distance_to_the_conduction_bottom_of_the_other_spin_eV": 2.33, "hole_mass_mₑ": 2.1, "hole_masses_by_direction_mₑ": {"along c": 1.0, "along a": 2.4, "along b": 37}, "hole_density_of_states_mass_mₑ": 3.7, "effective_density_of_valence_states_at_300_K_per_cm3": 1.8e+20, "valence_top_at": "zone-boundary point k = (0, 1, 0)", "distance_to_the_next_valence_band_of_its_spin_eV": 0.0, "distance_to_the_valence_top_of_the_other_spin_eV": 1.17}, "structure": {"cell": {"a": 3.552, "b": 11.474, "c": 8.964}, "sites": [["Li", "4c", 0, 0.4708, 0.25], ["Ba", "4c", 0, 0.744, 0.25], ["Eu", "4a", 0, 0, 0], ["O", "4c", 0, 0.0593, 0.25], ["O", "8f", 0, 0.3801, 0.0737]], "relaxed_in": "r²SCAN", "starting_structure": "a guess, made by putting other elements into another crystal's structure, and relaxing or resizing it with learned potentials"}, "ground_state": {"method": "r²SCAN", "program": "dft", "energy_above_hull_meV_per_atom": 0, "magnetic_order": "ferromagnetic", "kind_of_order_is_decided_in_this_method": false}, "notes_on_the_results": {"notes": ["HSE06 puts the valence top at Γ, so the holes' masses may differ from these.", "The gap of these bands, 0.37 eV, is well under HSE06's, 3.34, so their edges may be other states than the real ones, or have other shapes.", "The remaining notes are on the crystal's structure and ground state.", "Its Eu has a moment of about 6 μB, which marks it as trivalent, or nearly so. The real trivalent ion has no moment in its ground state, since its orbital moment, which is left out here, cancels its spin. r²SCAN also puts its one empty majority-spin 4f level at or just above the Fermi level, which closes any real gap or makes it far too narrow.", "The magnetic order is undecided, since the lowest states are too close to rank with confidence."], "on_the_method": {"known_error": "We have no test on magnets or on bands as narrow as its electrons', whose masses depend strongly on the functional, and whose real carriers often hop as small polarons."}}, "run_times": {"this_property": ["r²SCAN single point with band energies, 6 runs (12 atoms, 320 k-points, spin-polarised): from 11 s (bands at 2 k-points) to 32 s (bands at 256 k-points) on 16 vCPUs, summing to 2.2 min.", "BoltzTraP2, band interpolation and Boltzmann transport (12 atoms, 6 bands, 566 irreducible k-points): 6 s on 4 vCPUs (Intel Xeon).", "Together these used 36 vCPU-minutes."]}}